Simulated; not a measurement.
{"formula": "Ba2LaNbO6", "space_group": "C2/m", "property": "point defect", "of": {"defect": "W on Nb's site"}, "method": {"name": "r²SCAN supercell at one k-point, searched from several starting structures in PBEsol, relaxed in VASP, given its energies by single points in our DFT code, corrected for its size, and set against HSE06's band edges", "program": "VASP 6.6.1 for the supercells' structures, with our DFT code for their energies, our DFT code for the band edges and the permittivity, and pydefect 0.10.1 for the correction", "known_error": "Twenty donors' levels were 0.15 eV from measured ones on average, but the seven deeper than 0.1 eV were 0.4 off and the worst 1.4; formation energies were 0.5 eV off for Schottky and Frenkel pairs, nearly all in halides, and a like calculation of neutral oxygen vacancies was 0.8 eV off. All those tests but the oxygen vacancies' had VASP's energies for the supercells, and not our DFT code's. The cells weren't relaxed again in our DFT code, which would usually change the energies only slightly. A capture's relaxation and emission peak are more sensitive to that."}, "notes": ["Charges from +1 to −3 were calculated, in a supercell of 60 atoms whose images lie 10.5 Å apart. There, at one mean-value k-point, away from Γ, VASP relaxed 17 defect structures with PBEsol, and then, with r²SCAN, the best at each charge that the defect held. A relaxation stops, often at its first step in the second functional, once it is predicted to gain under 4 meV more in the first or 8 meV in the second, and that gain is counted. One that runs out of steps may have up to 50 meV left. The size correction (after Kumagai and Oba) uses a static permittivity of 35 to 61 by axis.", "Where W has a partly filled d or f shell, its levels are less sure, since r²SCAN misplaces such a shell.", "Only the nearest neighbours are listed, so longer bonds may be left out. In such a compound of Nb, HSE06's gap may be too wide as well as too narrow, and the levels' depths err with it. The edges' error also passes into the formation energies of charged states, and of those with a shallow or localised carrier.", "Spin–orbit coupling is left out, though it is strong in the 5d shell of W, so any level or spin that involves that shell is less sure.", "The remaining notes are on the crystal's structure and ground state.", "In a wide-gap oxide of Ti, V, Nb, Ta, Mo or W, the gap in r²SCAN is typically 0 to 15% below the measured edge of absorption, by our tests."], "caution": "Some of these results are doubtful; see the notes after them.", "structure": {"cell": {"a": 10.529, "b": 6.092, "c": 6.171, "beta": 125.13}, "sites": [["Ba", "4i", 0.2478, 0, 0.7407], ["La", "2a", 0, 0, 0], ["Nb", "2d", 0, 0.5, 0.5], ["O", "4i", 0.2738, 0, 0.2012], ["O", "8j", 0.0402, 0.2687, 0.3152]], "relaxed_in": "r²SCAN", "starting_structure": "a measured one from the Crystallography Open Database"}, "values": {"host_band_gap_eV": 4.58, "stable_charges": [1, 0], "further_charges_may_be_stable": true, "transition_levels": [{"charges": "+1/0", "above_valence_band_eV": 3.73, "below_conduction_band_eV": 0.85, "kind": "electron localised at the defect"}], "formation_energy_with_fermi_level_at_valence_band_top_eV": {"+1": -3.4, "0": 0.32, "-1": 5.04}, "formation_energy_with_fermi_level_in_mid_gap_eV": -1.11, "growth_for_these_energies": {"favours_the_defect": "most", "chemical_potentials_from_elements_at_0_K_eV": {"W": 0.0, "Nb": -2.15}, "in_equilibrium_with": ["elemental W", "solid La₂O₃ from the Materials Project", "solid Ba₃WO₆ (structure by analogy)", "solid Ba₂WO₅ from the Materials Project"]}, "unpaired_electrons": {"+1": 0, "0": 1}, "capture_of_a_carrier": {"charge_before": 0, "captures": "hole", "zero_phonon_line_eV": 3.73, "relaxation_energy_eV": 0.9, "mean_phonon_energy_meV": 82, "huang_rhys_factor": 11.1, "classical_barrier_to_nonradiative_capture_eV": 2.2, "emission_peak_if_radiative_eV": 2.82, "emission_width_at_300_K_eV": 0.67}}, "ground_state": {"method": "r²SCAN", "program": "our DFT code", "energy_above_hull_meV_per_atom": 0, "magnetic_order": "none"}, "notes_on_the_results": {"notes": ["Aligned by the mean electrostatic potential, HSE06's valence-band top lies 0.72 eV below r²SCAN's, and its conduction-band bottom 0.29 eV above r²SCAN's, whose gap is 3.58 eV with the supercell's settings. Unless it is said below, a deep level stays put while those edges move, so its depth changes by that edge's shift.", "The formation energies and levels are from single points in our DFT code with r²SCAN, at the same k-point, on the structures that VASP relaxed: the perfect cell's and the defect's at charges of +1, 0 and −1, and also as the trapped electron distorts it. The elements' energies are our DFT code's too, as the chemical potentials are. The structures, the spins, the orbitals that decide which states count and the relaxation that follows a capture are VASP's. So are r²SCAN's own gap and band edges above, and the energy by which the perfect crystal traps a carrier, which therefore compares only roughly with the energies here. Any other structure's energy is VASP's, plus the two codes' difference at the nearest of those charges.", "At the level (+1/0) the electron is localised on a single W (one with 6 O neighbours). Its energy is taken from the orbital that it fills, in the distorted cell with that orbital empty, since r²SCAN would spread it out, and moves with the conduction-band bottom from r²SCAN to HSE06. It isn't known whether the defect can turn negative, since no starting structure put a second electron into the first one's distortion.", "At a charge of +1, it has 6 O at 1.94 Å, where Nb had 6 O at 2.01 Å. At a charge of 0 the defect has the localised electron. 73% of its orbital is on one W. The W's 6 bonds to O, of 1.94 Å, change by between −0.01 and +0.08 Å.", "At a charge of 0 the defect can capture a hole from the valence-band top, which frees 3.73 eV. The atoms then move, by 2.2 amu^½ Å in mass-weighted distance, and give 0.90 eV to phonons, so the emission peaks at 2.82 eV. Of that relaxation, 0.37 eV is the correction for the cell's size, mostly for the ions' polarisation beyond it. The motion and its forces are only those within the cell. By the forces that set off that motion, the phonons' mean energy is 82 meV, and so the Huang–Rhys factor is 11. That makes the band 0.64 eV wide at half its height in the cold, and 0.67 eV at 300 K. The two states' parabolas cross 2.2 eV up, which is the classical barrier to capture without light. Any error in HSE06's gap passes into these energies. Stiff modes rule the phonons' mean energy, so the Huang–Rhys factor is a lower bound. This isn't the light of a transition within W's own d or f shells, which wasn't calculated. The hole is taken from its band's edge, though by this method it first traps itself in this crystal, by 0.68 eV, which would lower the zero-phonon line by as much. In our tests in GaN, this method's emission peaks were 0.15 to 0.9 eV too low.", "By this method an electron also traps itself in the perfect crystal, by 0.20 eV, so no more than the rest of its depth binds it to the defect.", "O₂ is taken as no richer than at 1000 K and 1 bar, and all else is at 0 K. With the Fermi level less than 3.40 eV above the valence-band top its energy is below zero, so it would form until it had pushed the Fermi level back."]}, "run_times": {"this_property": ["Our DFT code, r²SCAN single point (10 atoms, 60 k-points): 10 s on 4 vCPUs (Intel Xeon).", "Our DFT code, HSE06 single point with band energies (10 atoms, 3×3×3 k-mesh, bands at 6 k-points): 24 s on 16 vCPUs (AMD EPYC).", "Our DFT code, r²SCAN single point with band energies (10 atoms, 5×5×5 k-mesh, bands at 4 k-points): 19 s on 4 vCPUs (Intel Xeon).", "Our DFT code, r²SCAN DFPT Γ-point phonons, permittivity and Born charges with their ground state (10 atoms, 60 k-points, further k-points of its own for the field's response): 18 s on 16 vCPUs (AMD EPYC).", "pydefect, finite-size charge corrections, 27 runs: 2 to 6 s each on 4 vCPUs, summing to 64 s.", "Our DFT code, r²SCAN single point, 5 runs (60 atoms, 1 k-point): from 17 s to 53 s (spin-polarised, charged cell) on 4 vCPUs (Intel Xeon), summing to 3.0 min.", "Our DFT code, r²SCAN single point with band energies (10 atoms, 5×5×5 k-mesh, bands at 16 k-points): 14 s on 4 vCPUs (Intel Xeon).", "Its runs, timed or not, include those on the perfect crystal, and any on an element, but not those behind its hull of competing phases."]}}